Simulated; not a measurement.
{"property": "adsorption energy beyond DFT", "adsorbate": "PH3", "adsorbate_name": "phosphine", "adsorbate_formula": "H3P", "surface": "amorphous SiO₂ with 4.1 OH per nm²", "series": ["Adsorption of the hydrides of Si, P, S and Cl on amorphous SiO₂ with 4.1 OH per nm², changing the element", "Adsorption of the hydrides of group 15 on amorphous SiO₂ with 4.1 OH per nm², changing the element", "Adsorption of the compounds MH3 on amorphous SiO₂ with 4.1 OH per nm², changing the central atom M", "Adsorption of PH3 on hydroxylated amorphous oxides, changing the oxide", "Adsorption of PH3 on hydroxylated SiO₂, changing its form and face", "Adsorption of PH3 on the metals, nitrides and oxides that meet in selective deposition, changing the surface", "Adsorption of PH3 on amorphous SiO₂, changing how the surface is ended"], "definition": "The energy of the slab with one adsorbate, less those of the relaxed clean slab and the free adsorbate, so that a negative one means binding. It has no zero-point, thermal or spin–orbit term.", "slab": "The slab was cut from a glass that the learned potential PET-MAD-S 1.6 quenched from the melt, and that r²SCAN+rVV10 relaxed to zero stress. Its lower part is held, and the cut bonds there are capped with H or OH. That potential chose which silanols to condense, and annealed the top, and r²SCAN+rVV10 then chose among several forms. Its cell has 60 O, 29 Si and 12 H, and one adsorbate on one side, which is 0.69 per nm².", "structures": "A value beyond DFT is from single points on r²SCAN+rVV10's lattice and structures, and not at its own minimum. The structure with the adsorbate is the lowest found in which it stays whole, from poses that learned potentials proposed. No atom of it is within bonding distance of the surface, and it has no ordinary hydrogen bond.", "methods": {"RPA": "Exact exchange and the RPA's correlation on PBEsol's orbitals, with PAW, cutoffs of 570 eV for the orbitals and 200 eV for the response, and the DFT code's own corrections for that cutoff and for the mesh. It takes the whole slab, without spin, in a cell 22 Å high, with the Γ point, and the free adsorbate in a box. rSE adds renormalised single excitations.", "CCSD(T)-corrected": "The slab's value in RPA+rSE, plus CCSD(T)'s less RPA+rSE's on the slab's atoms that lie round the adsorbate, which are cut alike from the clean slab. With H on their 14 cut bonds they make the cluster H16O11Si8. CCSD(T) is MP2, extrapolated from triple- and quadruple-zeta sets with half of the counterpoise correction, plus its difference from MP2 in the smaller set, with frozen cores, frozen natural orbitals and a tolerance of 1 meV. The sets are correlation-consistent, with diffuse functions on O and P. The cluster's RPA is extrapolated like its MP2, and its functionals take the larger set.", "the functionals": "Plane-wave PAW DFT, with a dipole correction and Gaussian smearing of 0.01 eV, extrapolated to none. r²SCAN+rVV10 relaxed the slabs at a cutoff of 570 eV with the Γ point. rev-vdW-DF2, RPBE-D3, HSE06-D3 and ωB97M-V are self-consistent single points on those structures, at 510 eV (570 for ωB97M-V). D3 is the dftd3 library's, with zero damping for RPBE and Becke–Johnson damping for HSE06. The free adsorbate is in a box, at Γ. The DFT code's cutoffs are the middle of a smooth edge, and its single points have its search for lower electronic states. The slab's runs have no spin, and that with the adsorbate was tested for a magnetic state."}, "known_errors": {"beyond DFT": "This sort of face and adsorbate is unchecked against measurements. Against 14 measured energies of small molecules on hydroxylated silica, CCSD(T)-corrected erred by 0.43 eV (79%) on average, nearly all by binding too strongly, which missed our marks; r²SCAN+rVV10 erred by 0.51 eV (95%) in the same cases. All but one set a powder against the best site of one patch of glass, which is a hollow or a strained Si. In tests of convergence alone, a finer mesh or a higher response cutoff moved the RPA by 0.01 eV (1%) on average. A larger cluster moved the corrected value by 0.01 eV (1%). It also keeps the difference between RPA+rSE in plane waves and in Gaussians, which was 0.02 eV (2%) on average and 0.09 eV at most.", "the functionals": "Against 14 measured energies of small molecules on hydroxylated silica, r²SCAN+rVV10 failed our check. It missed them by 0.51 eV on average (95% of their mean), mostly binding too strongly, and changes between like cases by 0.30 eV (326%). The other methods' errors in the energies were 83% in rev-vdW-DF2, 78% in RPBE-D3, 101% in HSE06-D3 and 93% in ωB97M-V. All but one of those cases set a powder against the best site of a small patch of glass, which has deep hollows and strained Si. They leave out additions across a Si–O bond, by a rule made after the first results. On quartz, the one crystal, r²SCAN+rVV10's error was 5%. None of those adsorbates had P. In 76 adsorptions of molecules on silicon and, less often, its oxide and nitride, mostly weak ones, the mean differences from our values corrected to CCSD(T) were 8% (0.05 eV) for r²SCAN+rVV10, 10% for rev-vdW-DF2, 12% for ωB97M-V, 15% for RPBE-D3 and 17% for HSE06-D3. In 70 random cases, two searches that were at least as thorough as this one differed by over 0.05 eV in five (by up to 1.2 eV, or about 50%), and in a sixth only one of them found a minimum with the molecule whole. So a lower structure is missed in a few per cent or more. In 25 cases, 1.3 to 2 times the area moved the energy by 0.02 eV on average (1%), and 0.19 at most. In 27 cases on nine crystalline faces, a slab half as thick again moved it by 0.01 eV on average (1%) and 0.08 at most, but on rutile TiO₂(110) the thickness moved it by up to 0.3 eV (12%). "}, "notes": ["This is one patch of 1.5 nm² of one glass, whose sites differ from each other and from other patches'. It has strained small rings, and hollows about 5 Å deep.", "The energies here count from a higher, metastable form."], "adsorption_energy_eV": {"CCSD(T)-corrected": -0.43, "RPA+rSE": -0.45, "RPA": -0.36, "r²SCAN+rVV10": -0.48, "rev-vdW-DF2": -0.47, "RPBE-D3": -0.47, "HSE06-D3": -0.56, "ωB97M-V": -0.46}, "agreement": "All the methods agree on the sign.", "by_how_much_each_binds_more_than_that_CCSD(T)_value_percent": {"RPA+rSE": 5, "RPA": -16, "r²SCAN+rVV10": 12, "rev-vdW-DF2": 9, "RPBE-D3": 9, "HSE06-D3": 30, "ωB97M-V": 7}, "parts_of_RPA+rSE_eV": {"without_correlation": 0.13, "RPA_correlation": -0.49, "single_excitations": -0.09}, "the_cluster": {"adsorption_energy_on_it_alone_eV": {"r²SCAN+rVV10": -0.34, "ωB97M-V": -0.31, "Hartree–Fock": 0.06, "MP2": -0.33, "RPA": -0.23, "RPA+rSE": -0.32, "CCSD(T)": -0.3}, "the_slab's_CCSD(T)_value_with_r²SCAN+rVV10_in_place_of_RPA+rSE_eV": -0.44, "whole_counterpoise_correction_of_extrapolated_MP2_eV": 0.005, "largest_T1_diagnostic": 0.013, "structure": {"about": "In Å, with z along the outward normal. The cluster's last 14 H are its caps.", "adsorbate": ["P 0.00 0.00 0.00", "H 1.33 0.45 -0.16", "H 0.25 -0.81 1.13", "H 0.09 -1.04 -0.95"], "cluster": ["O -1.93 0.03 -4.24", "Si -0.31 0.06 -4.12", "Si -3.20 -0.89 -3.87", "Si 0.40 -2.97 -3.65", "O 0.34 -1.34 -3.58", "O -1.10 -3.51 -3.42", "O 0.08 1.32 -3.14", "Si -2.05 -4.72 -2.98", "O 1.33 -3.67 -2.52", "Si -0.43 2.87 -3.04", "O -2.92 -1.42 -2.38", "O -3.11 -4.07 -1.91", "Si 1.94 -5.02 -1.83", "O -1.95 2.90 -2.45", "Si -3.35 -2.55 -1.32", "Si -2.47 3.35 -0.95", "O 0.36 3.92 -2.07", "O -2.40 -2.32 -0.03", "H -2.55 -2.84 0.76", "O -2.55 2.07 0.04", "H -1.81 1.43 0.06", "H 0.15 0.32 -5.51", "H -3.30 -2.04 -4.80", "H -4.48 -0.15 -3.99", "H 0.84 -3.43 -4.99", "H -2.73 -5.25 -4.19", "H -1.26 -5.87 -2.48", "H -0.22 3.47 -4.39", "H 2.49 -5.95 -2.85", "H 0.95 -5.73 -0.99", "H 3.06 -4.64 -0.92", "H -4.79 -2.33 -1.01", "H -3.85 3.90 -1.04", "H -1.56 4.40 -0.43", "H -0.11 4.67 -1.69"]}}, "run_times": ["r²SCAN+rVV10 and ωB97M-V on capped clusters or the free adsorbate, in a quadruple-zeta basis, in the DFT code (39 atoms): 12 s on one H200.", "r²SCAN+rVV10 and ωB97M-V on capped clusters or the free adsorbate, in a quadruple-zeta basis, in the DFT code (4 atoms): 3 s on 16 vCPUs (AMD EPYC).", "MP2 on capped clusters or the adsorbate, in triple- and quadruple-zeta bases, in the DFT code (39 atoms): 82 s on one H200.", "MP2 on capped clusters or the adsorbate, in triple- and quadruple-zeta bases, in the DFT code (4 atoms): 3 s on 16 vCPUs (AMD EPYC).", "the RPA on PBEsol's orbitals, for capped clusters or the adsorbate, in triple- and quadruple-zeta bases, in the DFT code (35 atoms): 97 s on one H200.", "the RPA on PBEsol's orbitals, for capped clusters or the adsorbate, in triple- and quadruple-zeta bases, in the DFT code (4 atoms): 4 s on 16 vCPUs (AMD EPYC).", "CCSD(T) on capped clusters or the free adsorbate, in a triple-zeta basis, in the DFT code (39 atoms): 28 s on one H200.", "CCSD(T) on capped clusters or the free adsorbate, in a triple-zeta basis, in the DFT code (4 atoms): 4 s on 16 vCPUs (AMD EPYC).", "the RPA on PBEsol's orbitals, in the DFT code, 2 runs (101 to 105 atoms): 56 to 61 s each on one H200.", "the RPA on PBEsol's orbitals, in the DFT code (4 atoms): 15 s on one H100."]}